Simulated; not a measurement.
{"formula": "Rb4SrU3S12", "space_group": "Im-3m", "property": "refractive index and optical absorption", "method": {"name": "r²SCAN with spin–orbit coupling, by independent particles, with the shift that would give HSE06's gap without the coupling, and without excitons, local fields or phonons", "program": "dft", "known_error": "In our tests it missed 15 measured gaps of compounds of Tl, Pb or Bi by 0.4 eV on average, mostly too low, and eight refractive indices were 4% too high."}, "notes": ["Each transition is smeared by 0.1 eV, which limits how well an onset is placed.", "The remaining notes are on the crystal's structure and ground state.", "The ground state's two gaps alone don't show whether spin–orbit coupling has inverted the bands.", "With spin–orbit coupling a gap in r²SCAN+rVV10 is usually too narrow, unless the bands are inverted, so it needn't be nearer the real one than the gap without."], "caution": "Some of these results are doubtful; see the notes after them.", "structure": {"cell": {"a": 10.465}, "sites": [["Rb", "8c", 0.25, 0.25, 0.25], ["Sr", "2a", 0, 0, 0], ["U", "6b", 0, 0.5, 0.5], ["S", "12d", 0.25, 0, 0.5], ["S", "12e", 0.269, 0, 0]], "relaxed_in": "r²SCAN+rVV10", "starting_structure": "a calculated one from the Alexandria database"}, "values": {"refractive_index_at_long_wavelengths": 2.94, "electronic_permittivity": 8.65, "refractive_index_at_589_nm": 2.54, "abbe_number": null, "onset_of_direct_absorption_at_1_per_μm_eV": 1.05, "onset_above_band_gap_eV": 0.04, "onset_of_direct_absorption_at_10_per_μm_eV": 1.15, "direct_absorption_at_589_nm_per_μm": 21, "efficiency_of_an_ideal_solar_cell_0.5_μm_thick_by_direct_absorption_percent": 30.1}, "ground_state": {"method": "r²SCAN+rVV10", "program": "dft", "energy_above_hull_meV_per_atom": 76, "magnetic_order": "none"}, "notes_on_the_results": {"notes": ["Every transition is moved up by 0.67 eV, which without the coupling would make the least direct gap 1.36 eV, as in HSE06. The coupling narrows r²SCAN's least direct gap by 0.31 eV, to 0.38 eV, which the shift makes 1.05 eV. It narrows r²SCAN's band gap by 0.32 eV, and the same change turns the 1.33 eV in HSE06 into 1.01 eV. The calculated cell is nearly 4 copies of a smaller one, whose bands it folds together, so the least direct gap here may be an indirect gap of that smaller cell.", "Up to 8 eV, the mean ε₂, smoothed by 0.1 eV, has peaks of 8.3 at 1.3 eV, 5.4 at 4.8 eV and 5.7 at 5.9 eV.", "Light of 589 nm lies above the direct gap, so the index there is the real part of a complex one, which we haven't tested and which can change fast with the wavelength. The index doesn't rise from 656 nm to 486, where it is 2.49 and 2.26, so it has no Abbe number.", "Sunlight (AM1.5G) offers 47.9 mA/cm² above the band gap of 1.01 eV, of which a film 500 nm thick on a mirror, with no reflection at its front, absorbs 45.8. With only the radiative loss of a perfect absorber with that gap, a film's efficiency would be 30.1%. That is as uncertain as the absorption near the edge.", "Without the coupling, by the same functional and shift, absorption would reach 1 per μm at 1.36 eV, which is 0.03 eV above its band gap of 1.33 eV; at 589 nm the absorption would be 33 per μm and the index 2.15; a film's efficiency would be 32.6%.", "With an empty 5f shell, the real absorption can begin far under HSE06's gap. UO₃'s begins about 1 eV under it (Wei et al., Chem. Sci. 16, 6744, 2025), and uranyl salts absorb from 2.5 eV (Skrodzki et al., Sci. Rep. 8, 11629, 2018), though our HSE06 gives UO₂F₂ a gap of 5.0 eV. The shift exceeds the unshifted direct gap with the coupling, so the strength of the absorption near the edge is uncertain. r²SCAN misplaces the f levels of uranium, so the transitions from or to them are unreliable.", "HSE06's own gap with the coupling is 0.88 eV, where this spectrum takes 1.01.", "The remaining notes are on the crystal's structure and ground state.", "At its size, the gap in r²SCAN+rVV10 is typically 20 to 40% too narrow, by our tests, and can be under half the real one."]}, "run_times": {"this_property": ["r²SCAN single point, 2 runs (20 atoms): 18 s (3×3×3 k-mesh) and 25 s (4×4×4 k-mesh) on 4 vCPUs (Intel Xeon).", "r²SCAN single point with band energies (20 atoms, 4×4×4 k-mesh, bands at 19 k-points): 14 s on 16 vCPUs (Intel Xeon).", "r²SCAN single point with band energies (20 atoms, 4×4×4 k-mesh, bands at 4 k-points): 35 s on 4 vCPUs (Intel Xeon).", "HSE06 single point with band energies (20 atoms, 3×3×3 k-mesh, bands at 3 k-points): 2.4 min on 16 vCPUs (Intel Xeon).", "r²SCAN+SOC single point with band energies (20 atoms, 3×3×3 k-mesh, with a search for the band edges over many further k-points): 26 s on 16 vCPUs (Intel Xeon).", "r²SCAN+SOC ground state and band symmetries (20 atoms, 4×4×4 k-mesh): 4.9 min on 16 vCPUs (Intel Xeon).", "r²SCAN+SOC single point with independent-particle optics (20 atoms, 4×4×4 k-mesh, 16×16×16 k-mesh for the optics, 286 empty bands): 84 min on 32 vCPUs (Intel Xeon).", "r²SCAN single point with independent-particle optics (20 atoms, 4×4×4 k-mesh, 16×16×16 k-mesh for the optics, 223 bands): 1.9 min on 16 vCPUs (Intel Xeon).", "r²SCAN single point with independent-particle optics (20 atoms, 4×4×4 k-mesh, 223 bands, k·p interpolation between the k-points): 2.4 min on 4 vCPUs (Intel Xeon).", "Together these used 47 vCPU-hours."]}}